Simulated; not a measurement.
{"formula": "In2AsP", "space_group": "P-4m2", "property": "Seebeck coefficient against doping and temperature", "of": {"carriers": "electrons"}, "method": {"name": "Boltzmann equation at a constant relaxation time, on r²SCAN's bands with spin–orbit coupling and without rVV10", "program": "The DFT code and BoltzTraP2 26.3.1", "known_error": "In our tests on 18 doped crystals with gaps under 1 eV in r²SCAN, it missed 76 measured coefficients by 24 μV/K in the median, and nine in ten by under 100."}, "notes": ["BoltzTraP2 interpolated the bands from 216 k-points that symmetry leaves distinct, and misses further points near the edges by about 1 meV.", "The undoped values hang on the gap, and the coefficient above all on the assumption that electrons and holes have the same relaxation time. At 300 and 600 K they hold only for a perfect crystal, since a real one's defects can outnumber so few carriers. At 300 K the coefficient can be tens of μV/K off, since the sums count no state over 18 kT from the Fermi level.", "Each mass is that of one parabolic band with as many electrons and the same conductivity or Seebeck coefficient. Those are of the electrons alone, and count the undoped crystal's own among them.", "The values without an axis are for grains of all orientations side by side.", "While one sign of carrier conducts, the coefficient depends on how the relaxation time changes with energy, and not on its length. The second set of values has scattering in proportion to the density of states, which in doped crystals missed measurements by more, nearly always falling short, and sometimes had the wrong sign.", "The highest power factor is sought among the dopings of 10¹⁷ to 10²¹ per cm³ that give the coefficient the carriers' own sign, and leave the Fermi level within 0.5 eV of the gap.", "Doping only moves the Fermi level in the static crystal's bands, which is crude at 10²¹ per cm³. Phonon drag and polarons are left out, and whether the crystal can be so doped or so heated isn't calculated."], "caution": "Some of these results are doubtful; see the notes after them.", "values": {"net_doping_per_cm3": [1e+18, 1e+19, 1e+20, 1e+21], "seebeck_coefficient_microvolt_per_K": {"300 K": [-126, -41, null, null], "600 K": [-210, -81, null, null], "900 K": [-239, -119, null, null]}, "seebeck_coefficient_with_scattering_by_density_of_states_microvolt_per_K": {"300 K": [-74, -7, null, null], "600 K": [-142, -22, null, null], "900 K": [-180, -44, null, null]}, "seebeck_coefficient_by_axis_microvolt_per_K": {"a": {"300 K": [-126, -40, null, null], "600 K": [-210, -81, null, null], "900 K": [-238, -119, null, null]}, "c": {"300 K": [-126, -42, null, null], "600 K": [-210, -81, null, null], "900 K": [-240, -119, null, null]}}, "conductivity_over_relaxation_time_1e18_per_ohm_m_s": {"300 K": [0.49, 3.2, null, null], "600 K": [0.43, 3.1, null, null], "900 K": [0.44, 2.9, null, null]}, "conductivity_over_relaxation_time_by_axis_1e18_per_ohm_m_s": {"a": {"300 K": [0.49, 3.2, null, null], "600 K": [0.43, 3.1, null, null], "900 K": [0.44, 2.9, null, null]}, "c": {"300 K": [0.49, 3.2, null, null], "600 K": [0.42, 3.1, null, null], "900 K": [0.43, 2.9, null, null]}}, "undoped_seebeck_coefficient_microvolt_per_K": {"300 K": -720, "600 K": -337, "900 K": -210}, "undoped_seebeck_coefficient_with_scattering_by_density_of_states_microvolt_per_K": {"300 K": -849, "600 K": -402, "900 K": -253}, "undoped_seebeck_coefficient_by_axis_microvolt_per_K": {"a": {"300 K": -719, "600 K": -336, "900 K": -209}, "c": {"300 K": -723, "600 K": -340, "900 K": -212}}, "undoped_conductivity_over_relaxation_time_1e18_per_ohm_m_s": {"300 K": 4.3e-05, "600 K": 0.02, "900 K": 0.2}, "undoped_conductivity_over_relaxation_time_by_axis_1e18_per_ohm_m_s": {"a": {"300 K": 4.3e-05, "600 K": 0.02, "900 K": 0.2}, "c": {"300 K": 4.2e-05, "600 K": 0.02, "900 K": 0.2}}, "undoped_carriers_of_each_sign_per_cm3": {"300 K": 70000000000000.0, "600 K": 4e+16, "900 K": 4.6e+17}, "fermi_level_above_the_conduction_band_bottom_eV": {"300 K": [0.07, 0.26, null, null], "600 K": [0.03, 0.25, null, null], "900 K": [-0.02, 0.22, null, null]}, "conductivity_mass_in_electron_masses": {"300 K": [0.057, 0.087, null, null], "600 K": [0.066, 0.091, null, null], "900 K": [0.077, 0.098, null, null]}, "seebeck_mass_in_electron_masses": {"300 K": [0.048, 0.063, null, null], "600 K": [0.052, 0.065, null, null], "900 K": [0.058, 0.069, null, null]}, "highest_power_factor_over_relaxation_time_1e10_W_per_m_K2_s": {"300 K": 0.78, "600 K": 2.2, "900 K": 4.1}, "doping_at_that_power_factor_per_cm3": {"300 K": 8e+17, "600 K": 3e+18, "900 K": 1e+19}, "seebeck_coefficient_at_that_power_factor_microvolt_per_K": {"300 K": -138, "600 K": -130, "900 K": -121}, "gap_of_these_bands_eV": 0.52}, "structure": {"cell": {"a": 4.231, "c": 5.98}, "sites": [["In", "2g", 0, 0.5, 0.2578], ["As", "1a", 0, 0, 0], ["P", "1c", 0.5, 0.5, 0.5]], "relaxed_in": "r²SCAN+rVV10", "starting_structure": "a calculated one from the Materials Project"}, "ground_state": {"method": "r²SCAN+rVV10", "program": "dft", "energy_above_hull_meV_per_atom": 5, "magnetic_order": "none"}, "notes_on_the_results": {"notes": ["The undoped crystal's own electrons and holes change the coefficient by 10 μV/K or more up to 10¹⁸ per cm³ at 900 K, and the second set's often at heavier doping and lower temperature too. Those values hang on the gap, and on giving electrons and holes the same relaxation time. r²SCAN usually makes a gap too narrow. HSE06 gives these bands a gap of 0.81 eV.", "The bands have a gap of 0.52 eV, against a gap of 0.59 eV without spin–orbit coupling.", "Within 0.3 eV of their bottom, the conduction bands have minima at Γ (one valley).", "A null Seebeck coefficient at one doping is where the Fermi level would lie over 0.5 eV beyond the gap, which wasn't calculated.", "The remaining notes are on the crystal's structure and ground state.", "At its size, the gap in r²SCAN+rVV10 is typically 20 to 40% too narrow, by our tests, and can be under half the real one."]}, "run_times": {"this_property": ["r²SCAN single point, 2 runs (4 atoms): 4 s (96 k-points) and 6 s (392 k-points) on 4 vCPUs (AMD EPYC).", "r²SCAN single point with band energies, 2 runs (4 atoms, 216 k-points): 6 s (bands at 3 k-points) and 10 s (bands at 123 k-points) on 4 vCPUs (AMD EPYC).", "r²SCAN+SOC single point with band energies, 2 runs (4 atoms, 245 k-points): 14 s (bands at 50 k-points) and 18 s (bands at 16 k-points) on 4 vCPUs (AMD EPYC).", "r²SCAN+SOC single point with band energies, 2 runs (4 atoms, 245 k-points): 9 s (bands at 79 k-points) and 10 s (bands at 99 k-points) on 16 vCPUs (AMD EPYC).", "BoltzTraP2, band interpolation and Boltzmann transport (4 atoms, 10 bands, 216 irreducible k-points): 14 s on 4 vCPUs (AMD EPYC).", "BoltzTraP2, band interpolation and search for valleys (4 atoms, 10 bands, 216 irreducible k-points): 13 s on 4 vCPUs (AMD EPYC).", "Together these used 11 vCPU-minutes."]}}